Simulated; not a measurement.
{"material": "Ir(111) on MgO(110) (rock salt structure)", "family": "metal films on oxides and halides", "design": {"metal": "Ir(111)", "substrate": "MgO(110)"}, "interface": "Ir(111) on MgO(110) (rock salt structure)", "metal_structure": "fcc", "model": "A clean film on a clean face, at 0 K. It is strained to a common cell with at least six of its atoms to a layer, and never to a smaller one or a multiple of that, even where the two lattices match, so it usually meets the face at many different sites. The work of adhesion is the work to part them, or twice the metal's surface energy if that is less. The contact angle follows from it by the Young–Dupré equation.", "method": "r²SCAN+rVV10 with PAW at 450 eV, in the DFT code. The learned potential PET-MAD searched for the face's reconstruction and the film's placing, and DFT relaxed the lowest that it found, with the ceramic's lower half held and the film's outer layers rigid. There is no dipole correction. Each material's crystal and surface energy, and an insulator's band edges, were calculated once beforehand, and aren't among this design's timed runs.", "check_against_measurements": {"summary": "The work of adhesion was compared with published wetting, mostly read at second hand (Harding 1970, Ogino 1973, Li 1992, Gladkikh 2015, and others). Nearly all is of liquid drops, whose works were divided by 0.78, the median ratio of the liquids' measured tensions to the calculated surface energies. On 46 pairs, changes were 0.73 J/m² off, against 0.84 for predicting none, but changes of substrate alone were no better than predicting none, and Fe, Co and Ni on silica came out about 1 J/m² too low. So the least change is supported only for a change of metal. A single contact angle, fitted to all pairs, does better, at 0.60. Pairs that reacted in the laboratory were left out, though some are allowed here, such as Ti on MgO. The angle was not scored, and the height and the barrier are unchecked. Three pairs that were found later, on Y₂O₃ and BaTiO₃, were missed by 0.4 to 0.6 J/m², and leave those figures nearly as they are. Only 16 of the listed crystals were compared, so the rest are unchecked, as are films of Sb, Bi and compounds.", "properties": {"work of adhesion": {"bar": "missed, with an error in a change of 0.73 J/m² where at most 0.45 was allowed, and 73% of signs right where 80% were needed", "least_change_taken_as_resolved": "0.8 J/m²"}}, "failed": {"a work of adhesion's change between two substrates": "an error in a change of 0.68 J/m², against a bar of 0.45 and 0.60 for predicting no change"}}, "work_of_adhesion_J_per_m2": 2.16, "work_to_part_J_per_m2": 2.16, "work_to_part_before_sides_relax_J_per_m2": 2.48, "work_to_part_by_PET_MAD_J_per_m2": 1.71, "given_back_as_sides_relax_J_per_m2": {"film": 0.22, "ceramic": 0.1}, "contact_angle_degrees": 105, "metal_surface_energy_J_per_m2": 2.91, "ceramic_surface_energy_mean_of_both_faces_J_per_m2": 2.67, "first_layer_above_highest_ceramic_atom_angstrom": 2.26, "first_layer_to_nearest_ceramic_atom": {"Ir–O": {"least_angstrom": 2.13, "mean_angstrom": 2.71, "film_atoms": 10, "film_atoms_near_the_least": 4, "near_means_within_angstrom": 0.35}, "Ir–Mg": {"least_angstrom": 2.69, "mean_angstrom": 2.77, "film_atoms": 10, "film_atoms_near_the_least": 10, "near_means_within_angstrom": 0.35}}, "in_the_top_angstrom_of_a_cell_of_the_bare_face": "1 O and 1 Mg", "area_angstrom2": 62.2, "film_principal_strains": [0.0355, -0.0561], "angle_as_laid_between_film_shortest_in_plane_bond_and_face_shortest_repeat_degrees": 8.9, "k_mesh": [5, 2, 1], "electron_barrier_with_HSE06_edges_eV": 3.37, "ceramic_HSE06_gap_on_its_mesh_eV": 6.61, "barrier_range_over_the_middle_atoms_eV": 0.33, "barrier_definition": "The bulk's HSE06 conduction edge, lined up on the electrostatic potential at the slab's middle atoms, less the slab's r²SCAN+rVV10 Fermi level. The range is the span of those atoms' line-ups. That span is between single sites of a thin, relaxed slab, and isn't the mean's error. In 173 test designs the innermost atoms alone moved the mean by at most about 0.25 eV.", "bulk_HSE06_and_r2SCAN_edges_seconds_on_16_CPUs": 3, "structure_relaxed_by_PET_MAD": {"cell_angstrom": [[2.966, 4.195, 0.0], [-8.899, 8.39, 0.0], [0.0, 0.0, 27.309]], "elements": ["O", "O", "O", "O", "O", "Mg", "Mg", "Mg", "Mg", "Mg", "O", "O", "O", "O", "O", "Mg", "Mg", "Mg", "Mg", "Mg", "O", "O", "O", "O", "O", "Mg", "Mg", "Mg", "Mg", "Mg", "O", "O", "O", "O", "O", "Mg", "Mg", "Mg", "Mg", "Mg", "O", "O", "O", "O", "O", "Mg", "Mg", "Mg", "Mg", "Mg", "O", "O", "O", "O", "O", "Mg", "Mg", "Mg", "Mg", "Mg", "Ir", "Ir", "Ir", "Ir", "Ir", "Ir", "Ir", "Ir", "Ir", "Ir", "Ir", "Ir", "Ir", "Ir", "Ir", "Ir", "Ir", "Ir", "Ir", "Ir", "Ir", "Ir", "Ir", "Ir", "Ir", "Ir", "Ir", "Ir", "Ir", "Ir", "Ir", "Ir", "Ir", "Ir", "Ir", "Ir", "Ir", "Ir", "Ir", "Ir"], "positions_angstrom": [[-5.936, 10.49, 5.5], [-2.969, 6.295, 5.5], [-5.936, 6.295, 5.5], [-0.003, 2.1, 5.5], [-0.003, 6.295, 5.5], [-5.935, 8.39, 5.569], [-2.969, 4.195, 5.569], [-2.969, 8.39, 5.569], [2.964, 4.195, 5.569], [-0.002, 4.195, 5.569], [-4.452, 8.391, 6.916], [-1.485, 4.196, 6.916], [-1.485, 8.391, 6.916], [-7.418, 8.391, 6.916], [1.481, 4.196, 6.916], [-4.451, 10.488, 6.87], [-1.484, 6.293, 6.87], [-4.451, 6.293, 6.87], [1.482, 2.097, 6.87], [-1.484, 2.097, 6.87], [-5.933, 10.488, 8.44], [-2.966, 6.293, 8.44], [-5.933, 6.293, 8.44], [0.0, 2.098, 8.44], [0.0, 6.293, 8.44], [-5.933, 8.39, 8.44], [-2.966, 4.195, 8.44], [-2.966, 8.39, 8.44], [0.0, 0.0, 8.44], [0.0, 4.195, 8.44], [-4.458, 8.385, 9.913], [-1.484, 4.194, 9.87], [-4.466, 4.179, 9.912], [-7.404, 8.399, 9.911], [1.5, 4.212, 9.911], [-4.447, 10.489, 9.901], [-1.49, 6.275, 9.886], [-4.458, 6.276, 9.899], [1.495, 2.115, 9.895], [-1.479, 2.114, 9.881], [-5.91, 10.52, 11.412], [-3.016, 6.255, 11.406], [-5.949, 6.272, 11.414], [0.054, 2.136, 11.398], [-0.004, 6.287, 11.388], [-5.931, 8.394, 11.43], [-2.999, 4.162, 11.431], [-3.002, 8.35, 11.442], [3.006, 4.239, 11.434], [0.025, 4.22, 11.426], [-4.494, 8.362, 12.82], [-1.486, 4.177, 12.709], [-1.567, 8.288, 12.838], [-7.38, 8.441, 12.815], [1.564, 4.301, 12.831], [-4.441, 10.494, 12.848], [-1.517, 6.198, 12.796], [-4.492, 6.239, 12.848], [1.538, 2.157, 12.838], [-1.445, 2.177, 12.779], [-2.829, 14.868, 15.245], [-4.343, 12.783, 14.94], [-7.008, 13.114, 14.934], [-5.541, 15.257, 15.276], [-8.197, 15.806, 15.221], [-10.843, 16.288, 14.957], [-6.64, 17.838, 15.275], [-9.251, 18.294, 15.275], [-3.061, 10.309, 15.248], [-1.654, 12.461, 14.946], [-1.552, 13.973, 17.425], [-3.065, 11.914, 17.335], [-5.731, 12.303, 17.345], [-4.236, 14.369, 17.436], [-6.925, 14.773, 17.425], [-9.582, 15.237, 17.371], [-5.404, 16.863, 17.431], [-8.075, 17.321, 17.473], [-10.741, 17.77, 17.441], [-9.284, 19.906, 17.332], [-3.284, 8.802, 19.596], [-1.801, 10.9, 19.596], [-4.471, 11.32, 19.596], [-2.988, 13.417, 19.596], [-5.658, 13.837, 19.596], [-8.328, 14.256, 19.596], [-4.174, 15.934, 19.596], [-6.844, 16.354, 19.596], [-9.514, 16.773, 19.596], [-8.031, 18.871, 19.596], [-2.889, 14.955, 21.809], [-4.372, 12.858, 21.809], [-7.042, 13.277, 21.809], [-5.559, 15.375, 21.809], [-8.229, 15.794, 21.809], [-10.898, 16.214, 21.809], [-6.746, 17.892, 21.809], [-9.415, 18.312, 21.809], [-3.186, 10.341, 21.809], [-1.702, 12.438, 21.809]]}, "structure_relaxed_by_DFT": {"cell_angstrom": [[2.966, 4.195, 0.0], [-8.899, 8.39, 0.0], [0.0, 0.0, 27.309]], "elements": ["O", "O", "O", "O", "O", "Mg", "Mg", "Mg", "Mg", "Mg", "O", "O", "O", "O", "O", "Mg", "Mg", "Mg", "Mg", "Mg", "O", "O", "O", "O", "O", "Mg", "Mg", "Mg", "Mg", "Mg", "O", "O", "O", "O", "O", "Mg", "Mg", "Mg", "Mg", "Mg", "O", "O", "O", "O", "O", "Mg", "Mg", "Mg", "Mg", "Mg", "O", "O", "O", "O", "O", "Mg", "Mg", "Mg", "Mg", "Mg", "Ir", "Ir", "Ir", "Ir", "Ir", "Ir", "Ir", "Ir", "Ir", "Ir", "Ir", "Ir", "Ir", "Ir", "Ir", "Ir", "Ir", "Ir", "Ir", "Ir", "Ir", "Ir", "Ir", "Ir", "Ir", "Ir", "Ir", "Ir", "Ir", "Ir", "Ir", "Ir", "Ir", "Ir", "Ir", "Ir", "Ir", "Ir", "Ir", "Ir"], "positions_angstrom": [[-5.936, 10.49, 5.5], [-2.969, 6.295, 5.5], [-5.936, 6.295, 5.5], [-0.003, 2.1, 5.5], [-0.003, 6.295, 5.5], [-5.935, 8.39, 5.569], [-2.969, 4.195, 5.569], [-2.969, 8.39, 5.569], [2.964, 4.195, 5.569], [-0.002, 4.195, 5.569], [-4.452, 8.391, 6.916], [-1.485, 4.196, 6.916], [-1.485, 8.391, 6.916], [-7.418, 8.391, 6.916], [1.481, 4.196, 6.916], [-4.451, 10.488, 6.87], [-1.484, 6.293, 6.87], [-4.451, 6.293, 6.87], [1.482, 2.097, 6.87], [-1.484, 2.097, 6.87], [-5.933, 10.488, 8.44], [-2.966, 6.293, 8.44], [-5.933, 6.293, 8.44], [0.0, 2.098, 8.44], [0.0, 6.293, 8.44], [-5.933, 8.39, 8.44], [-2.966, 4.195, 8.44], [-2.966, 8.39, 8.44], [0.0, 0.0, 8.44], [0.0, 4.195, 8.44], [-4.459, 8.384, 9.913], [-1.487, 4.19, 9.891], [-4.468, 4.176, 9.912], [-7.406, 8.401, 9.913], [1.498, 4.211, 9.913], [-4.448, 10.49, 9.89], [-1.493, 6.275, 9.88], [-4.462, 6.276, 9.889], [1.495, 2.116, 9.886], [-1.48, 2.108, 9.876], [-5.908, 10.519, 11.397], [-3.017, 6.247, 11.394], [-5.951, 6.273, 11.398], [0.048, 2.138, 11.39], [-0.012, 6.279, 11.391], [-5.931, 8.396, 11.42], [-3.006, 4.159, 11.424], [-3.009, 8.351, 11.422], [3.008, 4.238, 11.42], [0.016, 4.214, 11.427], [-4.491, 8.352, 12.82], [-1.509, 4.165, 12.756], [-1.58, 8.279, 12.819], [-7.375, 8.451, 12.82], [1.567, 4.302, 12.821], [-4.44, 10.498, 12.822], [-1.532, 6.216, 12.778], [-4.498, 6.235, 12.819], [1.543, 2.165, 12.81], [-1.446, 2.146, 12.76], [-2.815, 14.89, 15.176], [-4.321, 12.8, 14.951], [-6.984, 13.121, 14.957], [-5.541, 15.28, 15.188], [-8.202, 15.852, 15.103], [-10.824, 16.312, 14.948], [-6.602, 17.824, 15.183], [-9.231, 18.31, 15.197], [-3.04, 10.325, 15.178], [-1.632, 12.478, 14.95], [-1.528, 13.955, 17.324], [-3.047, 11.898, 17.27], [-5.716, 12.283, 17.282], [-4.217, 14.353, 17.332], [-6.901, 14.76, 17.324], [-9.551, 15.23, 17.272], [-5.403, 16.861, 17.344], [-8.061, 17.324, 17.38], [-10.718, 17.749, 17.342], [-9.27, 19.889, 17.266], [-3.279, 8.801, 19.517], [-1.796, 10.899, 19.517], [-4.465, 11.319, 19.517], [-2.982, 13.416, 19.517], [-5.652, 13.836, 19.517], [-8.322, 14.255, 19.517], [-4.169, 15.933, 19.517], [-6.839, 16.353, 19.517], [-9.508, 16.772, 19.517], [-8.025, 18.87, 19.517], [-2.883, 14.954, 21.731], [-4.367, 12.857, 21.731], [-7.036, 13.276, 21.731], [-5.553, 15.374, 21.731], [-8.223, 15.794, 21.731], [-10.893, 16.213, 21.731], [-6.74, 17.891, 21.731], [-9.41, 18.311, 21.731], [-3.18, 10.34, 21.731], [-1.697, 12.437, 21.731]]}, "run_times": ["search of a film's placings with PET-MAD (100 atoms): 109 s on 16 vCPUs (AMD EPYC).", "r²SCAN+rVV10 relaxation of a slab, 5 runs (40 to 100 atoms): 31 to 266 s each on 16 vCPUs (AMD EPYC).", "r²SCAN+rVV10 levels of a slab (100 atoms): 67 s on 16 vCPUs (AMD EPYC)."]}